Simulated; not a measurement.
{"formula": "BaCuVTe3", "space_group": "Cmcm", "property": "relaxed structure and formation energy", "method": {"name": "r²SCAN+rVV10", "program": "dft"}, "notes": ["A learned potential took the relaxation's first steps, and DFT finished it. No distortion of lower symmetry was looked for, except any that an order of spins or orbitals brings, so the crystal may be unstable against one.", "The values with spin–orbit coupling rest on a further run, with no atom moved and the spins started along c. All the others leave it out.", "The hull is built from a list of measured and predicted phases of these elements, in the same method. Most of those were relaxed by a learned potential and then loosely by DFT, which in a few left the potential's cell as it was.", "In our tests the cohesive energies of 22 transition metals missed by 0.4 eV per atom on average, and a compound carries its elements' errors in proportion.", "The states at the Fermi level are averaged over about 0.1 eV.", "A label such as Te1 counts that element's sites, in the structure's order.", "The formation energy is relative to bcc Ba, fcc Cu, bcc V and trigonal Te.", "Our list of phases has no other structure of this formula, so none was compared.", "r²SCAN+rVV10 can give a metal moments that are too large, or that the real one lacks, and can choose the wrong order."], "caution": "Some of these results are doubtful; see the notes after them.", "structure": {"cell": {"a": 4.237, "b": 14.623, "c": 10.658}, "sites": [["Ba", "4c", 0, 0.2422, 0.25], ["Cu", "4c", 0, 0.5342, 0.25], ["V", "4a", 0, 0, 0], ["Te", "4c", 0, 0.933, 0.25], ["Te", "8f", 0, 0.3732, 0.545]], "relaxed_in": "r²SCAN+rVV10", "before_relaxation": {"source": "a calculated one from the Open Quantum Materials Database", "space_group": "Cmcm", "cell": {"a": 4.27, "b": 14.629, "c": 10.728}, "sites": [["Ba", "4c", 0, 0.2389, 0.25], ["Cu", "4c", 0, 0.5345, 0.25], ["V", "4a", 0, 0, 0], ["Te", "4c", 0, 0.9323, 0.25], ["Te", "8f", 0, 0.375, 0.5419]]}}, "values": {"formation_energy_eV_per_atom": -0.923, "energy_above_hull_meV_per_atom": 54, "cohesive_energy_eV_per_atom": 4.06, "band_gap_eV": 0.0, "states_at_fermi_level_per_eV_per_atom": 0.46, "unenhanced_sommerfeld_coefficient_mJ_per_K2_per_mol_of_atoms": 1.09, "density_g_per_cm3": 6.38, "volume_Å3_per_atom": 27.51, "magnetic_order": "ferromagnetic", "kind_of_order_is_decided_in_this_method": false, "net_moment_μB_per_formula_unit": 2.07, "formation_energy_with_spin_orbit_eV_per_atom": -0.92, "band_gap_with_spin_orbit_eV": 0.0, "states_at_fermi_level_with_spin_orbit_per_eV_per_atom": 0.53, "dimensions_of_bonding": 3, "is_polar": false, "nearest_neighbours_Å": {"Cu–Te": 2.57, "V–Te": 2.84, "Ba–Te": 3.48}, "neighbours": {"Ba": "8 Te (4 at 3.48, 2 at 3.50 and 2 at 3.68 Å)", "Cu": "4 Te (2 at 2.57 and 2 at 2.58 Å) [CuTe₄ tetrahedron, angles 108 to 116°]", "V": "6 Te (2 at 2.84 and 4 at 2.86 Å) [VTe₆ octahedron, angles 84 to 96°]", "Te1": "2 Cu at 2.58 Å, 2 V at 2.84 Å and 2 Ba at 3.50 Å", "Te2": "1 Cu at 2.57 Å, 2 V at 2.86 Å and 3 Ba (2 at 3.48 and 1 at 3.68 Å)"}, "shortest_distances_of_other_pairs_Å": {"Cu–V": 3.44, "Ba–Cu": 3.71}, "lowest_mixture_of_other_formulas": [{"formula": "VTe2", "space_group": "Pa-3", "share_of_atoms": 0.5, "formation_energy_eV_per_atom": -0.547, "structure_is_by_analogy": true}, {"formula": "BaTe", "space_group": "Fm-3m", "share_of_atoms": 0.333, "formation_energy_eV_per_atom": -2.114, "structure_is_from": "the Materials Project"}, {"formula": "Cu", "share_of_atoms": 0.167}], "energy_above_that_mixture_meV_per_atom": 54}, "notes_on_the_results": {"notes": ["Through its 8 Te, Ba shares faces with 2 Ba, edges with 4 Ba, 3 Cu and 6 V, and corners with 4 Cu and 4 V. Through its 4 Te, Cu shares edges with 3 Ba and 4 V, and corners with 4 Ba and 2 Cu (Cu–Te–Cu 110°). Through its 6 Te, V shares edges with 6 Ba, 4 Cu and 2 V, and corners with 4 Ba and 2 V (V–Te–V 140°).", "The magnetic order is undecided, since the lowest states are too close to rank with confidence."], "on_the_method": {"known_error": "On compounds with a large volume per atom in our tests, it missed measured formation enthalpies by 0.06 eV per atom and volumes by 1.7% on average. Its competing phases and elements may have used any of our builds. Put on one zero, their energies agreed within 0.13 meV per atom in nine of ten, but about one magnetic run in fifty ended in another state."}}, "run_times": {"relaxation_and_ground_state": ["The learned potential PET-OMat, first guess at the structure, which DFT may not use (12 atoms): 8 s on 4 vCPUs (AMD EPYC).", "r²SCAN+rVV10 single point, 2 runs (12 atoms): 23 s (120 k-points, light settings) and 34 s (48 k-points, spin-polarised) on 4 vCPUs (Intel Xeon).", "r²SCAN+rVV10 single point, 15 runs (spin-polarised): from 10 s (12 atoms, 108 k-points, light settings) to 87 s (24 atoms, 90 k-points, light settings) on 16 vCPUs, summing to 10 min.", "r²SCAN+rVV10 relaxation (12 atoms, 120 k-points, spin-polarised, 6 steps): 19 s on 16 vCPUs (AMD EPYC).", "r²SCAN+rVV10 single point with band energies, 2 runs (12 atoms, 288 k-points, spin-polarised): 25 s (bands at 8 k-points) and 75 s (bands at 160 k-points) on 16 vCPUs (Intel Xeon).", "r²SCAN+rVV10 single point with density of states (12 atoms, 81 k-points, 648-point k-mesh for the density of states, spin-polarised): 32 s on 16 vCPUs (Intel Xeon).", "r²SCAN+rVV10+SOC single point with density of states (12 atoms, 81 k-points, 648-point k-mesh for the density of states): 2.7 min on 16 vCPUs (Intel Xeon).", "Together these used 4.2 vCPU-hours."]}}